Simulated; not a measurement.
{"formula": "Na4MgSi2Se6", "space_group": "C2", "property": "shifts of the vibrations at Γ with pressure", "method": {"name": "harmonic modes at Γ, from force constants by perturbation theory in r²SCAN, in cells with 2% less and more volume, with the shape and atoms relaxed", "program": "The DFT code, with our own scripts for the modes and their slopes", "known_error": "In our tests on 14 insulators without moments, half of 62 measured slopes, all under 10 cm⁻¹ per GPa, were met within 0.4, and nine in ten within 1.1."}, "notes": ["A Grüneisen parameter is −d ln ν/d ln V, and a slope is that times the frequency over the bulk modulus, both at zero pressure and 0 K.", "In our tests, two codes' Grüneisen parameters differed by up to 0.15 for lines above 170 cm⁻¹, and mostly by up to 0.4 for those from 90 to 150, and none under 90 was compared. For a line near 90 cm⁻¹ that pressure softens fast, they were −5.9 and −4.4.", "Polar modes are taken at their transverse frequencies.", "The cell's angles change too, so the axes' changes needn't add up to the volume's.", "The remaining notes are on the crystal's structure and ground state.", "The gap in r²SCAN is typically 20 to 30% too narrow, by our tests."], "structure": {"cell": {"a": 7.655, "b": 11.856, "c": 7.052, "beta": 106.79}, "sites": [["Na", "2a", 0, 0, 0], ["Na", "2a", 0, 0.3125, 0], ["Na", "2a", 0, 0.6369, 0], ["Na", "2b", 0, 0.4664, 0.5], ["Mg", "2b", 0, 0.8257, 0.5], ["Si", "4c", 0.1584, 0.1507, 0.5543], ["Se", "4c", 0.2298, 0.9856, 0.7305], ["Se", "4c", 0.2313, 0.8041, 0.2553], ["Se", "4c", 0.2355, 0.6598, 0.7153]], "relaxed_in": "r²SCAN", "starting_structure": "a calculated one from the Materials Project"}, "values": {"highest_mode_slope_cm-1_per_GPa": 6.8, "highest_mode_gruneisen_parameter": 0.4, "least_gruneisen_parameter_of_modes_from_50_cm-1": 0.33, "modes": [{"frequency_cm-1": 77, "symmetry": "B", "allowed_in": "Raman and infrared", "gruneisen_parameter": 0.9, "slope_cm-1_per_GPa": 2.2, "kinetic_energy_and_motion": "Se 83%, Na 16%; turns Si₂Se₆ groups"}, {"frequency_cm-1": 79, "symmetry": "A", "allowed_in": "Raman and infrared", "gruneisen_parameter": 1.6, "slope_cm-1_per_GPa": 3.9, "kinetic_energy_and_motion": "Se 90%"}, {"frequency_cm-1": 83, "symmetry": "B", "allowed_in": "Raman and infrared", "gruneisen_parameter": 1.2, "slope_cm-1_per_GPa": 3.1, "kinetic_energy_and_motion": "Se 73%, Na 24%"}, {"frequency_cm-1": 87, "symmetry": "A", "allowed_in": "Raman and infrared", "gruneisen_parameter": 1.1, "slope_cm-1_per_GPa": 3.1, "kinetic_energy_and_motion": "Se 88%"}, {"frequency_cm-1": 88, "symmetry": "B", "allowed_in": "Raman and infrared", "gruneisen_parameter": 1.3, "slope_cm-1_per_GPa": 3.6, "kinetic_energy_and_motion": "Se 82%; turns Si₂Se₆ groups"}, {"frequency_cm-1": 96, "symmetry": "B", "allowed_in": "Raman and infrared", "gruneisen_parameter": 0.6, "slope_cm-1_per_GPa": 1.9, "kinetic_energy_and_motion": "Se 62%, Na 36%; bends Si₂Se₆ groups"}, {"frequency_cm-1": 97, "symmetry": "A", "allowed_in": "Raman and infrared", "gruneisen_parameter": 1.2, "slope_cm-1_per_GPa": 3.7, "kinetic_energy_and_motion": "Se 76%, Na 23%; bends Si₂Se₆ groups"}, {"frequency_cm-1": 106, "symmetry": "A", "allowed_in": "Raman and infrared", "gruneisen_parameter": 2.8, "slope_cm-1_per_GPa": 9.6, "kinetic_energy_and_motion": "Na 73%, Se 23%"}, {"frequency_cm-1": 109, "symmetry": "B", "allowed_in": "Raman and infrared", "gruneisen_parameter": 1.2, "slope_cm-1_per_GPa": 4.2, "kinetic_energy_and_motion": "Na 58%, Se 38%"}, {"frequency_cm-1": 111, "symmetry": "B", "allowed_in": "Raman and infrared", "gruneisen_parameter": 2.8, "slope_cm-1_per_GPa": 9.8, "kinetic_energy_and_motion": "Na 60%, Se 32%"}, {"frequency_cm-1": 116, "symmetry": "A", "allowed_in": "Raman and infrared", "gruneisen_parameter": 0.9, "slope_cm-1_per_GPa": 3.2, "kinetic_energy_and_motion": "Se 71%, Na 25%; bends Si₂Se₆ groups"}, {"frequency_cm-1": 119, "symmetry": "B", "allowed_in": "Raman and infrared", "gruneisen_parameter": 2.8, "slope_cm-1_per_GPa": 10.5, "kinetic_energy_and_motion": "Na 76%, Se 21%"}, {"frequency_cm-1": 125, "symmetry": "B", "allowed_in": "Raman and infrared", "gruneisen_parameter": 2.1, "slope_cm-1_per_GPa": 8.5, "kinetic_energy_and_motion": "Se 44%, Na 43%"}, {"frequency_cm-1": 127, "symmetry": "A", "allowed_in": "Raman and infrared", "gruneisen_parameter": 0.7, "slope_cm-1_per_GPa": 3.0, "kinetic_energy_and_motion": "Se 94%; bends Si₂Se₆ groups"}, {"frequency_cm-1": 138, "symmetry": "B", "allowed_in": "Raman and infrared", "gruneisen_parameter": 1.2, "slope_cm-1_per_GPa": 5.1, "kinetic_energy_and_motion": "Se 55%, Na 31%; bends Si₂Se₆ groups"}, {"frequency_cm-1": 138, "symmetry": "A", "allowed_in": "Raman and infrared", "gruneisen_parameter": 0.7, "slope_cm-1_per_GPa": 3.3, "kinetic_energy_and_motion": "Se 77%, Na 18%; bends Si₂Se₆ groups"}, {"frequency_cm-1": 140, "symmetry": "B", "allowed_in": "Raman and infrared", "gruneisen_parameter": 2.4, "slope_cm-1_per_GPa": 10.8, "kinetic_energy_and_motion": "Na 68%, Se 24%"}, {"frequency_cm-1": 143, "symmetry": "A", "allowed_in": "Raman and infrared", "gruneisen_parameter": 1.5, "slope_cm-1_per_GPa": 6.8, "kinetic_energy_and_motion": "Na 64%, Se 34%"}, {"frequency_cm-1": 150, "symmetry": "A", "allowed_in": "Raman and infrared", "gruneisen_parameter": 1.0, "slope_cm-1_per_GPa": 4.8, "kinetic_energy_and_motion": "Se 76%; bends Si₂Se₆ groups"}, {"frequency_cm-1": 157, "symmetry": "B", "allowed_in": "Raman and infrared", "gruneisen_parameter": 1.7, "slope_cm-1_per_GPa": 8.4, "kinetic_energy_and_motion": "Na 55%, Se 33%"}, {"frequency_cm-1": 161, "symmetry": "A", "allowed_in": "Raman and infrared", "gruneisen_parameter": 1.7, "slope_cm-1_per_GPa": 8.8, "kinetic_energy_and_motion": "Na 70%, Se 27%"}, {"frequency_cm-1": 167, "symmetry": "B", "allowed_in": "Raman and infrared", "gruneisen_parameter": 1.9, "slope_cm-1_per_GPa": 10.3, "kinetic_energy_and_motion": "Na 85%"}, {"frequency_cm-1": 168, "symmetry": "B", "allowed_in": "Raman and infrared", "gruneisen_parameter": 0.9, "slope_cm-1_per_GPa": 5.0, "kinetic_energy_and_motion": "Se 50%, Na 20%, Si 15%; bends Si₂Se₆ groups"}, {"frequency_cm-1": 170, "symmetry": "A", "allowed_in": "Raman and infrared", "gruneisen_parameter": 1.89, "slope_cm-1_per_GPa": 10.2, "kinetic_energy_and_motion": "Na 74%, Se 23%"}, {"frequency_cm-1": 179, "symmetry": "B", "allowed_in": "Raman and infrared", "gruneisen_parameter": 1.74, "slope_cm-1_per_GPa": 9.9, "kinetic_energy_and_motion": "Na 45%, Mg 33%, Se 21%; stretches Mg–Se"}, {"frequency_cm-1": 187, "symmetry": "B", "allowed_in": "Raman and infrared", "gruneisen_parameter": 1.85, "slope_cm-1_per_GPa": 11.1, "kinetic_energy_and_motion": "Na 54%, Se 23%, Mg 20%"}, {"frequency_cm-1": 194, "symmetry": "A", "allowed_in": "Raman and infrared", "gruneisen_parameter": 1.71, "slope_cm-1_per_GPa": 10.6, "kinetic_energy_and_motion": "Mg 80%, Se 16%; stretches Mg–Se"}, {"frequency_cm-1": 194, "symmetry": "B", "allowed_in": "Raman and infrared", "gruneisen_parameter": 1.73, "slope_cm-1_per_GPa": 10.7, "kinetic_energy_and_motion": "Na 69%, Se 16%"}, {"frequency_cm-1": 204, "symmetry": "B", "allowed_in": "Raman and infrared", "gruneisen_parameter": 1.51, "slope_cm-1_per_GPa": 9.8, "kinetic_energy_and_motion": "Mg 52%, Se 32%; stretches Mg–Se"}, {"frequency_cm-1": 211, "symmetry": "A", "allowed_in": "Raman and infrared", "gruneisen_parameter": 0.52, "slope_cm-1_per_GPa": 3.5, "kinetic_energy_and_motion": "Se 98%; stretches Si–Si"}, {"frequency_cm-1": 291, "symmetry": "B", "allowed_in": "Raman and infrared", "gruneisen_parameter": 0.34, "slope_cm-1_per_GPa": 3.2, "kinetic_energy_and_motion": "Si 65%, Se 30%; stretches Si–Se symmetrically"}, {"frequency_cm-1": 405, "symmetry": "A", "allowed_in": "Raman and infrared", "gruneisen_parameter": 0.44, "slope_cm-1_per_GPa": 5.7, "kinetic_energy_and_motion": "Si 82%, Se 17%; stretches Si–Se antisymmetrically"}, {"frequency_cm-1": 413, "symmetry": "A", "allowed_in": "Raman and infrared", "gruneisen_parameter": 0.33, "slope_cm-1_per_GPa": 4.4, "kinetic_energy_and_motion": "Si 84%; stretches Si–Se antisymmetrically"}, {"frequency_cm-1": 415, "symmetry": "B", "allowed_in": "Raman and infrared", "gruneisen_parameter": 0.36, "slope_cm-1_per_GPa": 4.8, "kinetic_energy_and_motion": "Si 84%; stretches Si–Se antisymmetrically"}, {"frequency_cm-1": 430, "symmetry": "B", "allowed_in": "Raman and infrared", "gruneisen_parameter": 0.41, "slope_cm-1_per_GPa": 5.6, "kinetic_energy_and_motion": "Si 79%, Se 17%; stretches Si–Se antisymmetrically"}, {"frequency_cm-1": 532, "symmetry": "A", "allowed_in": "Raman and infrared", "gruneisen_parameter": 0.4, "slope_cm-1_per_GPa": 6.8, "kinetic_energy_and_motion": "Si 97%; stretches Si–Se symmetrically"}], "bulk_modulus_GPa": 31, "percent_change_of_axes_for_1_percent_of_volume": {"a": 0.28, "b": 0.32, "c": 0.39}}, "ground_state": {"method": "r²SCAN", "program": "dft", "energy_above_hull_meV_per_atom": 0, "magnetic_order": "none"}, "notes_on_the_results": {"notes": ["A separate calculation of its harmonic spectrum, by frozen waves, found no imaginary mode at its own wavevectors."]}, "run_times": {"this_property": ["r²SCAN relaxation in a fixed cell, 7 runs (13 atoms, 150 k-points): from 15 s (1 step) to 44 s (5 steps) on 16 vCPUs (AMD EPYC), summing to 3.7 min.", "r²SCAN DFPT Γ-point phonons with their ground state, 3 runs (13 atoms, 30 k-points): 40 to 63 s each on 16 vCPUs (Intel Xeon), summing to 2.5 min.", "Together these used 99 vCPU-minutes."]}}